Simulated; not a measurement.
{"formula": "Zr3TaCr8", "space_group": "R3m", "property": "relaxed structure and formation energy", "method": {"name": "r²SCAN", "program": "dft", "known_error": "On magnetic metals in our tests, it missed measured formation enthalpies by 0.08 eV per atom and volumes by 2% on average. Its competing phases and elements may have used any of our builds. Put on one zero, their energies agreed within 0.13 meV per atom in nine of ten, but about one magnetic run in fifty ended in another state."}, "notes": ["A learned potential took the relaxation's first steps, and DFT finished it. No distortion of lower symmetry was looked for, except any that an order of spins or orbitals brings, so the crystal may be unstable against one.", "The values with spin–orbit coupling rest on a further run, with no atom moved and the spins started along c. All the others leave it out.", "The hull is built from a list of measured and predicted phases of these elements, in the same method. Most of those were relaxed by a learned potential and then loosely by DFT, which in a few left the potential's cell as it was.", "In our tests the cohesive energies of 22 transition metals missed by 0.4 eV per atom on average, and a compound carries its elements' errors in proportion.", "The states at the Fermi level are averaged over about 0.1 eV.", "A label such as Zr1 counts that element's sites, in the structure's order.", "The formation energy is relative to ω-Zr (lower in r²SCAN than its usual form), bcc Ta and antiferromagnetic bcc Cr.", "Our list of phases has no other structure of this formula, so none was compared.", "r²SCAN puts the magnetic metals Cr, Fe and Co too low in energy beside many of their compounds, so one that has been made can seem unstable, most of all where that element is among its competing phases. In our tests, the formation energies of CoSb, Co₂P, Zr₂Co, HfCo₂, FeGe, FeSi and Cr₃Si lay about 0.1 to 0.2 eV per atom above measured ones, but those of Pt's alloys with Cr or Fe (CrPt₃, FePt, FePt₃ and Fe₃Pt) lay about as far below.", "r²SCAN can give a metal moments that are too large, or that the real one lacks, and can choose the wrong order."], "caution": "Some of these results are doubtful; see the notes after them.", "structure": {"cell": {"a": 4.999, "c": 24.509}, "sites": [["Zr", "3a", 0, 0, 0], ["Zr", "3a", 0, 0, 0.1256], ["Zr", "3a", 0, 0, 0.5014], ["Ta", "3a", 0, 0, 0.6254], ["Cr", "3a", 0, 0, 0.3128], ["Cr", "3a", 0, 0, 0.813], ["Cr", "9b", 0.1669, 0.8331, 0.898], ["Cr", "9b", 0.1668, 0.8332, 0.3948]], "relaxed_in": "r²SCAN", "before_relaxation": {"source": "a calculated one, made by putting other elements into a structure from the Materials Project or the Crystallography Open Database and relaxing it with the learned potential PET-OMat", "space_group": "R3m", "cell": {"a": 5.003, "c": 24.521}, "sites": [["Zr", "3a", 0, 0, 0], ["Zr", "3a", 0, 0, 0.1257], ["Zr", "3a", 0, 0, 0.5013], ["Ta", "3a", 0, 0, 0.6255], ["Cr", "3a", 0, 0, 0.3129], ["Cr", "3a", 0, 0, 0.8134], ["Cr", "9b", 0.1663, 0.8337, 0.8977], ["Cr", "9b", 0.1673, 0.8327, 0.3952]]}}, "values": {"formation_energy_eV_per_atom": 0.146, "energy_above_hull_meV_per_atom": 147, "cohesive_energy_eV_per_atom": 4.26, "band_gap_eV": 0.0, "states_at_fermi_level_per_eV_per_atom": 0.49, "unenhanced_sommerfeld_coefficient_mJ_per_K2_per_mol_of_atoms": 1.16, "density_g_per_cm3": 8.18, "volume_Å3_per_atom": 14.74, "magnetic_order": "antiferromagnetic", "kind_of_order_is_decided_in_this_method": true, "net_moment_μB_per_formula_unit": 0.0, "formation_energy_with_spin_orbit_eV_per_atom": 0.144, "band_gap_with_spin_orbit_eV": 0.0, "states_at_fermi_level_with_spin_orbit_per_eV_per_atom": 0.5, "dimensions_of_bonding": 3, "is_polar": true, "nearest_neighbours_Å": {"Cr–Cr": 2.46, "Zr–Cr": 2.89, "Ta–Cr": 2.9}, "neighbours": {"Zr1": "12 Cr (3 at 2.89, 6 at 2.92 and 3 at 2.93 Å), 3 Ta at 3.06 Å and 1 Zr at 3.08 Å", "Zr2": "12 Cr (3 at 2.93, 6 at 2.95 and 3 at 2.97 Å) and 4 Zr (3 at 3.07 and 1 at 3.08 Å)", "Zr3": "12 Cr (9 at 2.94 and 3 at 2.99 Å), 1 Ta at 3.04 Å and 3 Zr at 3.07 Å", "Ta": "12 Cr (3 at 2.90, 6 at 2.91 and 3 at 2.93 Å) and 4 Zr (1 at 3.04 and 3 at 3.06 Å)", "Cr1": "6 Cr (3 at 2.46 and 3 at 2.47 Å), 3 Zr at 2.93 Å and 3 Ta at 2.93 Å [icosahedron]", "Cr2": "6 Cr at 2.53 Å and 6 Zr (3 at 2.93 and 3 at 2.94 Å) [icosahedron]", "Cr3": "6 Cr (1 at 2.46, 4 at 2.50 and 1 at 2.53 Å), 4 Zr (1 at 2.89, 2 at 2.94 and 1 at 2.97 Å) and 2 Ta at 2.91 Å [icosahedron]", "Cr4": "6 Cr (1 at 2.47, 4 at 2.50 and 1 at 2.53 Å), 1 Ta at 2.90 Å and 5 Zr (2 at 2.92, 2 at 2.95 and 1 at 2.99 Å) [icosahedron]"}, "lowest_mixture_of_other_formulas": [{"formula": "Cr", "share_of_atoms": 0.667}, {"formula": "Zr", "share_of_atoms": 0.25}, {"formula": "Ta", "space_group": "P-42_1m", "share_of_atoms": 0.083, "formation_energy_eV_per_atom": -0.01, "lies_below_the_elements_reference": true, "structure_is_from": "the Materials Project"}], "energy_above_that_mixture_meV_per_atom": 147}, "notes_on_the_results": {"notes": ["In its magnetic order, a distortion strains the crystal by up to 0.4%, which is averaged out in the structure that is given."]}, "run_times": {"relaxation_and_ground_state": ["r²SCAN single point, 12 runs (12 atoms): from 15 s (196 k-points, light settings) to 44 s (196 k-points, spin-polarised, light settings) on 4 vCPUs (AMD EPYC), summing to 7.6 min.", "r²SCAN single point, 14 runs (spin-polarised): from 29 s (12 atoms, 196 k-points, light settings) to 1.7 min (24 atoms, 256 k-points) on 16 vCPUs (AMD EPYC), summing to 13 min.", "r²SCAN relaxation, 5 runs: from 14 s (12 atoms, 256 k-points, 5 steps) to 2.6 min (24 atoms, 128 k-points, spin-polarised, 6 steps) on 16 vCPUs (AMD EPYC), summing to 6.0 min.", "r²SCAN single point, 4 runs (12 atoms, spin-polarised): from 62 s to 7.6 min (both of those: 196 k-points, light settings) on 4 vCPUs (AMD EPYC), summing to 23 min.", "r²SCAN single point with band energies (24 atoms, 256 k-points, bands at 180 k-points, spin-polarised): 4.9 min on 16 vCPUs (AMD EPYC).", "r²SCAN single point with density of states (24 atoms, 64 k-points, 512-point k-mesh for the density of states, spin-polarised): 2.2 min on 16 vCPUs (AMD EPYC).", "r²SCAN+SOC single point with density of states (24 atoms, 64 k-points, 512-point k-mesh for the density of states): 8.6 min on 16 vCPUs (AMD EPYC).", "Together these used 11 vCPU-hours."]}}